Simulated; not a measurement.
{"compound": "Ga2(C2H6NO)2(Et)4", "formula": "C12H32Ga2N2O2", "g_per_mol": 375.8, "ligands_with_charges_guessed_from_their_bond_lengths": {"C2H6NO": "NCC[O-], bound by 1 N and 1 O to 2 metal atoms in the start", "Et": "C[CH2-], bound by 1 C in the start"}, "crystal": "This packing is hypothetical. The start is the measured structure of Al2(C2H6NO)2(Et)4 (at 150 K, Schwarz et al., 2010, doi:10.1021/om901070g; COD 4067685), with its Al replaced by Ga. A real crystal of the compound, if there is one, may pack or join in another way, which would probably make it less volatile. As it's used here, it's in P2_1/c and is made of molecules, with 2 C12H32Ga2N2O2 in a primitive cell.", "method": "Plane-wave PAW DFT in VASP 6.6.1, at 520 eV, without spin–orbit coupling. rev-vdW-DF2 relaxed the crystal, with its cell and in its starting symmetry unless a mode at Γ proved clearly unstable, and the free molecule. r²SCAN-D4, r²SCAN+rVV10 and, in all but the dearest crystals, PBE0-D4 are single points on those structures. The compound is taken to stay this crystal and to evaporate whole: melting, other crystal forms, the loss of a ligand and decomposition weren't calculated, so a value doesn't show that it can be sublimed. Each molecule is in a cube that keeps it over 9 Å from its images, with a dipole correction. The crystal's k-mesh is 3×2×2 for its energies, in a primitive cell of 6.6×10.0×13.0 Å. PBE0's exact exchange is cut off at 7 Å in both phases. No other size of molecule was tried in the vapour. Every method shares rev-vdW-DF2's harmonic vibrations. The crystal has no thermal expansion or disorder, which overstates the entropy of sublimation and the pressure. The gas is ideal, with one conformer and any mirror image. Above its melting point the real pressure is the liquid's, which is lower. The vibrations come from finite differences, of 0.007 Å in the gas and 0.007 Å in the crystal, in a cell of 200 atoms at one k-point, with Phonopy and no dipole–dipole correction. Imaginary modes count as real, and none as under 8 cm⁻¹. By our own approximation, each group that can turn has a weak further spring, so that its entropy tends to a free rotor's and doesn't grow without limit.", "known_errors": ["In a check against measurements, rev-vdW-DF2 met our marks for enthalpies and temperatures, but missed our mark for changes between like compounds. They're mostly halides, carbonyls, cyclopentadienyls and β-diketonates, with no amide or alkoxide. Some vibrations, single points and gases' shapes were redone after its first scores.", "On 69 measured crystals the enthalpy's mean error was 13% in rev-vdW-DF2, 13% in r²SCAN-D4, 19% in r²SCAN+rVV10 and 11% in PBE0-D4, with biases of +8%, +3%, +17% and +3%. Part of that is the measurements', as two of one compound differ by 13% on average, in the 39 that have several. In rev-vdW-DF2 the change between 92 like pairs was off by 14 kJ/mol (81% of its mean size), with the right sign in 40 of the 53 changes of 10 kJ/mol or more.", "On 29, the kelvins at which a measured pressure is reached were off by 8%, 12%, 8% and 12%, in that order of methods, and the pressures by a mean 1.0, 1.6, 1.0 and 1.7 powers of ten. For the 16 metal-organics, hypothetical packings included, log10 of the calculated pressure over the measured one averaged +1.2, +1.9, +0.1 and +2.4, and 9 M(acac)3's entropies of sublimation were 12 to 20% too high, which r²SCAN+rVV10's high enthalpies offset.", "Hypothetical packings were off by 24% in 25 enthalpies and 15% in 6 temperatures, in rev-vdW-DF2. The worst temperature, ZrBr4's, was off by -44%.", "A second DFT program, our DFT code, repeated 44 early crystals' static energies on the same structures. It differed by a mean 1.5% in r²SCAN+rVV10, but was always lower in rev-vdW-DF2: by 4 to 7% for compounds with carbon, and by up to 18% for halides.", "In small crystals, 680 eV (six tested) or finer grids (five) moved the static energies by 0.6% at most. Another 3 Å on the least vacuum and the mesh's least repeat (eleven) moved them by up to 0.3%, or 2% in SbI3. A larger cell for the vibrations moved six crystals' entropies by up to 1.6%, and their lowest optical modes by up to 7%, but in 39 whose first cell had forces of over 0.04 eV/Å it moved the entropy by up to 6%, and in 17 of those a low mode by 10 to 58%. ", "For a random 30 early molecules of over 35 atoms, a longer search of the gas's shapes, from another seed, gained at most 0.6 kJ/mol (0.3% of the static energy). "], "spin": {"net_unpaired_electrons": "0", "about": "No other spin of the crystal's own molecule was calculated. The monomer's spin was chosen separately."}, "sublimation": [{"change": "Ga2(C2H6NO)2(Et)4, crystal → Ga2(C2H6NO)2(Et)4, gas", "static_energy_kJ_per_mol": {"rev-vdW-DF2": 124.5, "r²SCAN-D4": 122.0, "r²SCAN+rVV10": 133.5, "PBE0-D4": 116.3, "range": "17.2 kJ/mol, 14% of their mean size"}, "enthalpy_at_298_K_kJ_per_mol": {"rev-vdW-DF2": 120.3, "r²SCAN-D4": 117.8, "r²SCAN+rVV10": 129.2, "PBE0-D4": 112.1, "range": "17.1 kJ/mol, 14% of their mean size"}, "entropy_at_298_K_and_1_bar_J_per_mol_K": 253, "zero_point_change_kJ_per_mol": -4.9}, {"change": "1/2 Ga2(C2H6NO)2(Et)4, crystal → GaC6H16NO (the monomer), gas", "static_energy_kJ_per_mol": {"rev-vdW-DF2": 112.5, "r²SCAN-D4": 116.8, "r²SCAN+rVV10": 124.1, "PBE0-D4": 113.1, "range": "11.6 kJ/mol, 10% of their mean size"}, "enthalpy_at_298_K_kJ_per_mol": {"rev-vdW-DF2": 108.3, "r²SCAN-D4": 112.6, "r²SCAN+rVV10": 119.9, "PBE0-D4": 108.9, "range": "11.6 kJ/mol, 10% of their mean size"}, "entropy_at_298_K_and_1_bar_J_per_mol_K": 222, "zero_point_change_kJ_per_mol": -3.2}], "vapour_pressure_over_the_crystal": {"°C": [25, 50, 100, 150], "log10_Pa": {"r²SCAN-D4": [-2.4, 1.8, 3.7], "r²SCAN+rVV10": [-4.1, -2.4, 0.3], "PBE0-D4": [-1.4, 0.1, 2.5, 4.4]}, "K_at_which_it_is_133_Pa_(1_Torr)": {"rev-vdW-DF2": 384, "r²SCAN-D4": 382, "r²SCAN+rVV10": 417, "PBE0-D4": 364, "range": "53 K, 14% of their mean size"}, "share_of_the_molecules_there": {"Ga2(C2H6NO)2(Et)4": {"rev-vdW-DF2": 0.51, "r²SCAN-D4": 0.89, "r²SCAN+rVV10": 0.75, "PBE0-D4": 0.94}, "GaC6H16NO (the monomer)": {"rev-vdW-DF2": 0.49, "r²SCAN-D4": 0.11, "r²SCAN+rVV10": 0.25, "PBE0-D4": 0.063}}}, "parts_of_the_first_static_energy_kJ_per_mol": {"parting_the_rigid_molecules_in_rev-vdW-DF2": 145.9, "their_relaxing_in_the_gas_in_rev-vdW-DF2": -21.4, "the_D4_term_of_r²SCAN-D4": 72.9, "the_D4_term_of_PBE0-D4": 115.3}, "in_rev-vdW-DF2": {"mean_bonds_Å": {"relaxed_crystal": {"Ga–O": 2.038, "Ga–C": 2.001, "Ga–N": 2.313}, "gas": {"Ga–O": 2.03, "Ga–C": 1.99, "Ga–N": 2.474}}, "crystal": {"density_g_per_cm3": 1.461, "short_contacts_between_molecules_Å": {"C···H": 2.51, "H···H": 2.14, "N···C": 3.46}, "lowest_optical_modes_at_Γ_cm-1": "32 32 34 41 45 51 53 58 61 63 64 68", "space_group": "P2_1/c", "hall_symbol": "-P 2ybc", "cell_Å_and_degrees": [6.607, 9.97, 14.222, 90.0, 114.205, 90.0], "fractional_sites": "Ga 0.0613 0.3984 0.0980; O 0.8481 0.4221 0.9553; N 0.8095 0.2281 0.0785; C 0.0331 0.3818 0.3011; C 0.3080 0.1372 0.1141; C 0.6455 0.3519 0.9182; C 0.6850 0.2120 0.9662; C 0.0242 0.4820 0.2177; C 0.3253 0.2899 0.1089; H 0.0485 0.4299 0.3739; H 0.1745 0.3119 0.3217; H 0.8826 0.3189 0.2761; H 0.4581 0.0837 0.1179; H 0.1682 0.0983 0.0454; H 0.2799 0.1048 0.1820; H 0.5770 0.3429 0.8332; H 0.5195 0.4055 0.9376; H 0.7891 0.1544 0.9369; H 0.5265 0.1577 0.9456; H 0.1625 0.5546 0.2489; H 0.8699 0.5419 0.1904; H 0.3530 0.3194 0.0402; H 0.4687 0.3282 0.1771; H 0.7045 0.2600 0.1107; H 0.8788 0.1399 0.1140"}, "gas": {"Ga2(C2H6NO)2(Et)4": {"search": "The learned potential OrbMol-v2 relaxed 96 shaken starts, with any groups turned, and no other isomer tried. DFT relaxed the shape that it has in the crystal's start, and the potential's lowest. The second ended lower, by 11.9 kJ/mol.", "ligand_atoms_at_bonding_distance": "Ga has 2 C and 1 N and 2 O (×2)", "dipole_D": 0.0, "symmetry_within_0.3_Å": {"symmetry_number": 1}, "lowest_modes_cm-1": "32 36 47 55 60 65 75 78 85 99 105 109", "structure_Å": "Ga 0.990 -0.088 -1.269; Ga -0.990 0.088 1.269; O 0.497 -1.073 0.359; O -0.497 1.073 -0.359; N 2.507 -2.042 -1.223; N -2.507 2.042 1.223; C 2.232 2.613 -1.140; C -1.043 -1.742 -2.643; C -2.232 -2.613 1.140; C 1.043 1.742 2.643; C 1.438 -1.934 0.954; C -1.438 1.934 -0.954; C 1.999 -2.869 -0.113; C -1.999 2.869 0.113; C 2.563 1.119 -1.062; C 0.024 -0.673 -2.905; C -2.563 -1.119 1.062; C -0.024 0.673 2.905; H 3.123 3.251 -1.008; H 1.503 2.896 -0.365; H 1.788 2.877 -2.115; H -0.603 -2.659 -2.216; H -1.582 -2.036 -3.561; H -1.794 -1.391 -1.917; H -1.788 -2.877 2.115; H -3.123 -3.251 1.008; H -1.503 -2.896 0.365; H 1.582 2.036 3.561; H 1.794 1.391 1.917; H 0.603 2.659 2.216; H 0.962 -2.530 1.755; H 2.272 -1.361 1.421; H -0.962 2.530 -1.755; H -2.272 1.361 -1.421; H 1.177 -3.487 -0.507; H 2.763 -3.542 0.320; H -1.177 3.487 0.507; H -2.763 3.542 -0.320; H 3.048 0.890 -0.095; H 3.299 0.852 -1.843; H -0.441 0.220 -3.361; H 0.761 -1.036 -3.643; H -3.048 -0.890 0.095; H -3.299 -0.852 1.843; H 0.441 -0.220 3.361; H -0.761 1.036 3.643; H 3.438 -1.671 -1.016; H 2.566 -2.564 -2.098; H -3.438 1.671 1.016; H -2.566 2.564 2.098"}, "GaC6H16NO (the monomer)": {"search": "The learned potential OrbMol-v2 relaxed 40 shaken starts, with its groups turned and its ligands swung about the metal. DFT relaxed the shape that it has in the crystal's start, and the potential's lowest. The second ended lower, by 1.0 kJ/mol.", "net_unpaired_electrons": 0, "ligand_atoms_at_bonding_distance": "Ga has 2 C and 1 N and 1 O", "dipole_D": 4.41, "symmetry_within_0.3_Å": {"symmetry_number": 1, "is_chiral": true}, "lowest_modes_cm-1": "39 50 81 88 111 118 143 226 237 240 255 265", "structure_Å": "Ga -0.476 -0.227 -0.192; O 0.597 1.168 -0.869; N 0.984 -0.285 1.425; C 1.219 -2.182 -1.652; C -1.951 1.685 1.516; C 1.870 1.206 -0.289; C 1.775 0.962 1.222; C -0.205 -1.960 -1.128; C -2.157 0.481 0.589; H 1.316 -3.121 -2.223; H 1.959 -2.237 -0.833; H 1.534 -1.358 -2.311; H -2.905 2.100 1.884; H -1.413 2.495 1.001; H -1.360 1.419 2.410; H 2.342 2.195 -0.456; H 2.559 0.445 -0.728; H 1.209 1.783 1.686; H 2.770 0.896 1.695; H -0.507 -2.783 -0.456; H -0.921 -1.989 -1.968; H -2.807 0.766 -0.257; H -2.689 -0.332 1.114; H 1.575 -1.113 1.304; H 0.580 -0.330 2.364"}}}, "notes_on_the_results": {"doubts": ["In the gas Ga–N is over 6% from the crystal's length, so the molecule's own bonding changes as it leaves."]}, "run_times": ["r²SCAN single point on a molecule, to choose its spin, in VASP, 2 runs (25 to 50 atoms): 54 to 219 s each on 16 vCPUs (AMD EPYC, Intel Xeon).", "rev-vdW-DF2 relaxation of a crystal and its cell in VASP (100 atoms): 775 s on 16 vCPUs (AMD EPYC).", "rev-vdW-DF2 force constants of a crystal by finite differences in VASP, 3 runs (200 atoms): 4,024 to 4,841 s each on 16 vCPUs (AMD EPYC, Intel Xeon).", "phonons and free energies from the force constants, in Phonopy (100 atoms): 4 s on 4 vCPUs (AMD EPYC).", "single points on a crystal, up to r²SCAN+rVV10, in VASP (100 atoms): 435 s on 16 vCPUs (AMD EPYC).", "single points on a crystal, up to PBE0, in VASP (100 atoms): 3,798 s on 16 vCPUs (AMD EPYC).", "rev-vdW-DF2 single point on a molecule in its crystal's shape, in VASP (50 atoms): 149 s on 16 vCPUs (AMD EPYC).", "a search of a molecule's shapes, with the learned potential OrbMol-v2, 3 runs (25 to 50 atoms): 37 to 219 s each on 8 vCPUs (Intel Xeon).", "rev-vdW-DF2 relaxation of a molecule in VASP, 4 runs (25 to 50 atoms): 216 to 1,180 s each on 16 vCPUs (AMD EPYC).", "rev-vdW-DF2 force constants of a molecule by finite differences in VASP, 7 runs (25 to 50 atoms): 1,328 to 1,838 s each on 16 vCPUs (AMD EPYC).", "single points on a molecule, up to r²SCAN+rVV10, in VASP, 2 runs (25 to 50 atoms): 378 to 456 s each on 16 vCPUs (AMD EPYC).", "single points on a molecule, up to PBE0, in VASP, 2 runs (25 to 50 atoms): 120 to 494 s each on 16 vCPUs (AMD EPYC)."]}